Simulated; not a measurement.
{"formula": "MgHfSe3", "space_group": "Cmc2_1", "property": "effective masses", "method": {"name": "r²SCAN+rVV10 without spin–orbit coupling or phonons, as the bare bands' conductivity masses, averaged over each edge's carriers at 300 K", "program": "The DFT code and BoltzTraP2 26.3.1", "known_error": "In our tests against HSE06 with spin–orbit coupling, r²SCAN's mean masses were 8% off for the electrons of 12 semiconductors and 13% off for the holes of nine, which were mostly too light."}, "notes": ["The layers lie in the ac plane.", "A carrier's mass is the harmonic mean over directions.", "The distance to the next band is the least at one k-point, among the states within 0.1 eV of the edge.", "Coordinates of k are in the reciprocal axes of the conventional cell.", "The remaining notes are on the crystal's structure and ground state.", "The gap in r²SCAN+rVV10 is typically 20 to 30% too narrow, by our tests."], "structure": {"cell": {"a": 3.818, "b": 19.094, "c": 6.702}, "sites": [["Mg", "4a", 0, 0.154, 0], ["Hf", "4a", 0, 0.3443, 0.0348], ["Se", "4a", 0, 0.0911, 0.3485], ["Se", "4a", 0, 0.2498, 0.6746], ["Se", "4a", 0, 0.418, 0.3398]], "relaxed_in": "r²SCAN+rVV10", "starting_structure": "a calculated one from the Alexandria database"}, "values": {"electron_mass_mₑ": 0.87, "electron_masses_by_direction_mₑ": {"along a": 0.31, "along c": 5.0, "along b": 20}, "electron_mass_within_layers_mₑ": 0.59, "electron_density_of_states_mass_mₑ": 2.9, "effective_density_of_conduction_states_at_300_K_per_cm3": 1.3e+20, "conduction_bottom_at": "near k = (0, 0.33, 0)", "distance_to_the_next_conduction_band_eV": 0.13, "hole_mass_mₑ": 0.76, "hole_masses_by_direction_mₑ": {"along b": 0.46, "along c": 0.86, "along a": 1.6}, "hole_mass_within_layers_mₑ": 1.1, "hole_density_of_states_mass_mₑ": 1.9, "effective_density_of_valence_states_at_300_K_per_cm3": 6.7e+19, "valence_top_at": "near k = (0.05, 0, 0.21)", "distance_to_the_next_valence_band_eV": 0.02}, "ground_state": {"method": "r²SCAN+rVV10", "program": "dft", "energy_above_hull_meV_per_atom": 101, "magnetic_order": "none"}, "run_times": {"this_property": ["r²SCAN+rVV10 single point with band energies, 2 runs (10 atoms, 36 k-points): 10 s (bands at 2 k-points) and 19 s (bands at 51 k-points) on 4 vCPUs (AMD EPYC).", "r²SCAN+rVV10 single point with band energies, 5 runs (10 atoms, 36 k-points): from 23 s (bands at 193 k-points) to 30 s (bands at 320 k-points) on 16 vCPUs (AMD EPYC), summing to 2.1 min.", "BoltzTraP2, band interpolation and Boltzmann transport (10 atoms, 7 bands, 675 irreducible k-points): 27 s on 4 vCPUs (AMD EPYC).", "Together these used 38 vCPU-minutes."]}}